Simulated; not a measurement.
{"series": "A free film of a compound in the phase non-polar orthorhombic (Pbcn) with (111) faces, 5 layers of cations thick, at its crystal's own lattice, bare", "what_changes": "the compound", "about": "These values are gathered from the members' own records, and the series may have further members that aren't given here. A pair of members is compared in the methods that have both. The methods disagree on it if two put it in opposite orders, each by more than any stated margin, and it's otherwise too close to tell if one is within that margin. Signs are counted likewise. A percentage is null where the mean size is within the margin. Agreement between methods doesn't show that they're right.", "quantities": [{"quantity": "the mean surface energy of its two faces, in J/m²", "methods_and_checks": ["Single points, in VASP unless another code is named, on r²SCAN+rVV10 structures that the learned potential PET-MAD searched, at 0 K with static nuclei. One-shot HSE06 is HSE06's energy and levels on r²SCAN+rVV10's orbitals, without self-consistency. r²SCAN+rVV10's bare surface energies, as means over Wulff shapes, against 17 measured on oxides, nearly all by calorimetry on powders: 28% off on average (our mark is 25%), and 7 are too large in size; the changes between them are 79% off (mark 50%), and 37 of 49 go the right way. This missed our marks. The measurements disagree too: monoclinic ZrO2 has 3.45 J/m² by its heat of solution (Radha et al., 2009), and 1.93 by that of adsorbing water (Drazin and Castro, 2015). r²SCAN+rVV10's shifts of the outer atoms, against 18 from diffraction on TiO2, Al2O3, MgO and ZnO: 64% off on average (our mark is 40%), and 12 are too large in size; 16 of 18 have the right sign. This missed our marks. A search with twice the effort, from another seed, found a lower form, by over 0.02 J/m², in 0 of 40 bare films that keep their phase. The largest gain was 0.00 J/m², or 0% of their mean surface energy. The records give the forms so found, but a film with no such start may have missed as much."], "members": [{"member": "HfO2", "note": "A film that we count as having left this phase is 0.27 J/m² lower in r²SCAN+rVV10. Any faces with which it leaves its phase are passed over, so its faces needn't be those that it has at other thicknesses.", "r²SCAN+rVV10": 1.707, "r²SCAN": 1.488, "PBEsol": 1.371, "LDA": 1.572, "one-shot HSE06": 1.355}, {"member": "ZrO2", "note": "A film that we count as having left this phase is 0.29 J/m² lower in r²SCAN+rVV10. ZrO2's free Pbcn crystal isn't quite a minimum in r²SCAN+rVV10. Any faces with which it leaves its phase are passed over, so its faces needn't be those that it has at other thicknesses.", "r²SCAN+rVV10": 1.534, "r²SCAN": 1.323, "PBEsol": 1.241, "LDA": 1.454, "one-shot HSE06": 1.22}, {"member": "Hf0.5Zr0.5O2", "note": "A film that we count as having left this phase is 0.29 J/m² lower in r²SCAN+rVV10. Any faces with which it leaves its phase are passed over, so its faces needn't be those that it has at other thicknesses.", "r²SCAN+rVV10": 1.613, "r²SCAN": 1.402, "PBEsol": 1.301, "LDA": 1.503, "one-shot HSE06": 1.288}], "agreement": {"margin": 0.02, "all methods": {"on_each_member's_sign": {"agree": 3, "disagree": 0}, "on_each_pair's_order": {"agree": 3, "disagree": 0}}, "r²SCAN against r²SCAN+rVV10": {"on_each_member's_sign": {"agree": 3, "disagree": 0}, "on_each_pair's_order": {"agree": 3, "disagree": 0}, "mean_difference": -0.214, "mean_absolute_difference_as_percent_of_the_mean_size": 13.2, "mean_absolute_difference_in_changes_between_members_as_percent_of_their_mean_size": 4.6}, "PBEsol against r²SCAN+rVV10": {"on_each_member's_sign": {"agree": 3, "disagree": 0}, "on_each_pair's_order": {"agree": 3, "disagree": 0}, "mean_difference": -0.314, "mean_absolute_difference_as_percent_of_the_mean_size": 19.4, "mean_absolute_difference_in_changes_between_members_as_percent_of_their_mean_size": 24.9}, "LDA against r²SCAN+rVV10": {"on_each_member's_sign": {"agree": 3, "disagree": 0}, "on_each_pair's_order": {"agree": 3, "disagree": 0}, "mean_difference": -0.108, "mean_absolute_difference_as_percent_of_the_mean_size": 6.7, "mean_absolute_difference_in_changes_between_members_as_percent_of_their_mean_size": 31.8}, "one-shot HSE06 against r²SCAN+rVV10": {"on_each_member's_sign": {"agree": 3, "disagree": 0}, "on_each_pair's_order": {"agree": 3, "disagree": 0}, "mean_difference": -0.33, "mean_absolute_difference_as_percent_of_the_mean_size": 20.4, "mean_absolute_difference_in_changes_between_members_as_percent_of_their_mean_size": 22.0}}}, {"quantity": "the film's energy over the compound's usual crystal, in meV per cation", "methods_and_checks": ["Single points, in VASP unless another code is named, on r²SCAN+rVV10 structures that the learned potential PET-MAD searched, at 0 K with static nuclei. One-shot HSE06 is HSE06's energy and levels on r²SCAN+rVV10's orbitals, without self-consistency. r²SCAN+rVV10's bare surface energies, as means over Wulff shapes, against 17 measured on oxides, nearly all by calorimetry on powders: 28% off on average (our mark is 25%), and 7 are too large in size; the changes between them are 79% off (mark 50%), and 37 of 49 go the right way. This missed our marks. The measurements disagree too: monoclinic ZrO2 has 3.45 J/m² by its heat of solution (Radha et al., 2009), and 1.93 by that of adsorbing water (Drazin and Castro, 2015). r²SCAN+rVV10's shifts of the outer atoms, against 18 from diffraction on TiO2, Al2O3, MgO and ZnO: 64% off on average (our mark is 40%), and 12 are too large in size; 16 of 18 have the right sign. This missed our marks. A search with twice the effort, from another seed, found a lower form, by over 0.02 J/m², in 0 of 40 bare films that keep their phase. The largest gain was 0.00 J/m², or 0% of their mean surface energy. The records give the forms so found, but a film with no such start may have missed as much."], "members": [{"member": "HfO2", "note": "A film that we count as having left this phase is 0.27 J/m² lower in r²SCAN+rVV10. Any faces with which it leaves its phase are passed over, so its faces needn't be those that it has at other thicknesses.", "r²SCAN+rVV10": 632.9, "r²SCAN": 539.5, "PBEsol": 544.9, "LDA": 656.9, "one-shot HSE06": 472.4}, {"member": "ZrO2", "note": "A film that we count as having left this phase is 0.29 J/m² lower in r²SCAN+rVV10. ZrO2's free Pbcn crystal isn't quite a minimum in r²SCAN+rVV10. Any faces with which it leaves its phase are passed over, so its faces needn't be those that it has at other thicknesses.", "r²SCAN+rVV10": 604.1, "r²SCAN": 523.9, "PBEsol": 532.8, "LDA": 635.5, "one-shot HSE06": 475.5}, {"member": "Hf0.5Zr0.5O2", "note": "A film that we count as having left this phase is 0.29 J/m² lower in r²SCAN+rVV10. Any faces with which it leaves its phase are passed over, so its faces needn't be those that it has at other thicknesses.", "r²SCAN+rVV10": 618.8, "r²SCAN": 530.5, "PBEsol": 538.7, "LDA": 648.1, "one-shot HSE06": 471.0}], "agreement": {"margin": 3.0, "all methods": {"on_each_member's_sign": {"agree": 3, "disagree": 0}, "on_each_pair's_order": {"agree": 0, "disagree": 2, "too_close_to_tell": 1}}, "r²SCAN against r²SCAN+rVV10": {"on_each_member's_sign": {"agree": 3, "disagree": 0}, "on_each_pair's_order": {"agree": 3, "disagree": 0}, "mean_difference": -87.3, "mean_absolute_difference_as_percent_of_the_mean_size": 14.1, "mean_absolute_difference_in_changes_between_members_as_percent_of_their_mean_size": 45.8}, "PBEsol against r²SCAN+rVV10": {"on_each_member's_sign": {"agree": 3, "disagree": 0}, "on_each_pair's_order": {"agree": 3, "disagree": 0}, "mean_difference": -79.8, "mean_absolute_difference_as_percent_of_the_mean_size": 12.9, "mean_absolute_difference_in_changes_between_members_as_percent_of_their_mean_size": 58.0}, "LDA against r²SCAN+rVV10": {"on_each_member's_sign": {"agree": 3, "disagree": 0}, "on_each_pair's_order": {"agree": 3, "disagree": 0}, "mean_difference": 28.2, "mean_absolute_difference_as_percent_of_the_mean_size": 4.6, "mean_absolute_difference_in_changes_between_members_as_percent_of_their_mean_size": 25.7}, "one-shot HSE06 against r²SCAN+rVV10": {"on_each_member's_sign": {"agree": 3, "disagree": 0}, "on_each_pair's_order": {"agree": 0, "disagree": 2, "too_close_to_tell": 1}, "mean_difference": -146.0, "mean_absolute_difference_as_percent_of_the_mean_size": 23.5, "mean_absolute_difference_in_changes_between_members_as_percent_of_their_mean_size": 110.8}}}, {"quantity": "the film's gap, in eV", "methods_and_checks": ["Single points, in VASP unless another code is named, on r²SCAN+rVV10 structures that the learned potential PET-MAD searched, at 0 K with static nuclei. One-shot HSE06 is HSE06's energy and levels on r²SCAN+rVV10's orbitals, without self-consistency. The crystals' ionisation energies in HSE06, one-shot or self-consistent, against 9 from photoemission on oxides and GaN: 7% off on average (our mark is 10%), and 3 are too large in size; the changes between them are 71% off (mark 50%), and 24 of 27 go the right way. This missed our marks. A search with twice the effort, from another seed, found a lower form, by over 0.02 J/m², in 0 of 40 bare films that keep their phase. The largest gain was 0.00 J/m², or 0% of their mean surface energy. The records give the forms so found, but a film with no such start may have missed as much. One-shot gaps are wider than self-consistent ones by 10% in TiO2, 32% in CeO2, and within 5% of them in our other compounds that had both."], "members": [{"member": "HfO2", "note": "A film that we count as having left this phase is 0.27 J/m² lower in r²SCAN+rVV10. Any faces with which it leaves its phase are passed over, so its faces needn't be those that it has at other thicknesses.", "r²SCAN+rVV10": 4.56, "one-shot HSE06": 5.73}, {"member": "ZrO2", "note": "A film that we count as having left this phase is 0.29 J/m² lower in r²SCAN+rVV10. ZrO2's free Pbcn crystal isn't quite a minimum in r²SCAN+rVV10. Any faces with which it leaves its phase are passed over, so its faces needn't be those that it has at other thicknesses.", "r²SCAN+rVV10": 4.47, "one-shot HSE06": 5.68}, {"member": "Hf0.5Zr0.5O2", "note": "A film that we count as having left this phase is 0.29 J/m² lower in r²SCAN+rVV10. Any faces with which it leaves its phase are passed over, so its faces needn't be those that it has at other thicknesses.", "r²SCAN+rVV10": 4.25, "one-shot HSE06": 5.46}], "agreement": {"margin": 0.05, "one-shot HSE06 against r²SCAN+rVV10": {"on_each_member's_sign": {"agree": 3, "disagree": 0}, "on_each_pair's_order": {"agree": 2, "disagree": 0, "too_close_to_tell": 1}, "mean_difference": 1.2, "mean_absolute_difference_as_percent_of_the_mean_size": 27.0, "mean_absolute_difference_in_changes_between_members_as_percent_of_their_mean_size": 12.9}}}, {"quantity": "the crystal's ionisation energy through the film's faces, as their mean, in eV", "methods_and_checks": ["Single points, in VASP unless another code is named, on r²SCAN+rVV10 structures that the learned potential PET-MAD searched, at 0 K with static nuclei. One-shot HSE06 is HSE06's energy and levels on r²SCAN+rVV10's orbitals, without self-consistency. The crystals' ionisation energies in HSE06, one-shot or self-consistent, against 9 from photoemission on oxides and GaN: 7% off on average (our mark is 10%), and 3 are too large in size; the changes between them are 71% off (mark 50%), and 24 of 27 go the right way. This missed our marks. A search with twice the effort, from another seed, found a lower form, by over 0.02 J/m², in 0 of 40 bare films that keep their phase. The largest gain was 0.00 J/m², or 0% of their mean surface energy. The records give the forms so found, but a film with no such start may have missed as much. One-shot gaps are wider than self-consistent ones by 10% in TiO2, 32% in CeO2, and within 5% of them in our other compounds that had both."], "members": [{"member": "HfO2", "note": "A film that we count as having left this phase is 0.27 J/m² lower in r²SCAN+rVV10. Any faces with which it leaves its phase are passed over, so its faces needn't be those that it has at other thicknesses.", "r²SCAN+rVV10": 7.87, "one-shot HSE06": 8.6}, {"member": "ZrO2", "note": "A film that we count as having left this phase is 0.29 J/m² lower in r²SCAN+rVV10. ZrO2's free Pbcn crystal isn't quite a minimum in r²SCAN+rVV10. Any faces with which it leaves its phase are passed over, so its faces needn't be those that it has at other thicknesses.", "r²SCAN+rVV10": 7.53, "one-shot HSE06": 8.28}, {"member": "Hf0.5Zr0.5O2", "note": "A film that we count as having left this phase is 0.29 J/m² lower in r²SCAN+rVV10. Any faces with which it leaves its phase are passed over, so its faces needn't be those that it has at other thicknesses.", "r²SCAN+rVV10": 7.73, "one-shot HSE06": 8.48}], "agreement": {"margin": 0.05, "one-shot HSE06 against r²SCAN+rVV10": {"on_each_member's_sign": {"agree": 3, "disagree": 0}, "on_each_pair's_order": {"agree": 3, "disagree": 0}, "mean_difference": 0.743, "mean_absolute_difference_as_percent_of_the_mean_size": 9.6, "mean_absolute_difference_in_changes_between_members_as_percent_of_their_mean_size": 5.9}}}, {"quantity": "the mean surface stress, in N/m", "methods_and_checks": ["Single points, in VASP unless another code is named, on r²SCAN+rVV10 structures that the learned potential PET-MAD searched, at 0 K with static nuclei. One-shot HSE06 is HSE06's energy and levels on r²SCAN+rVV10's orbitals, without self-consistency. It hasn't been checked against measurements. A search with twice the effort, from another seed, found a lower form, by over 0.02 J/m², in 0 of 40 bare films that keep their phase. The largest gain was 0.00 J/m², or 0% of their mean surface energy. The records give the forms so found, but a film with no such start may have missed as much."], "members": [{"member": "HfO2", "note": "A film that we count as having left this phase is 0.27 J/m² lower in r²SCAN+rVV10. Any faces with which it leaves its phase are passed over, so its faces needn't be those that it has at other thicknesses.", "r²SCAN+rVV10": 1.66}, {"member": "ZrO2", "note": "A film that we count as having left this phase is 0.29 J/m² lower in r²SCAN+rVV10. ZrO2's free Pbcn crystal isn't quite a minimum in r²SCAN+rVV10. Any faces with which it leaves its phase are passed over, so its faces needn't be those that it has at other thicknesses.", "r²SCAN+rVV10": 1.9}, {"member": "Hf0.5Zr0.5O2", "note": "A film that we count as having left this phase is 0.29 J/m² lower in r²SCAN+rVV10. Any faces with which it leaves its phase are passed over, so its faces needn't be those that it has at other thicknesses.", "r²SCAN+rVV10": 1.72}]}]}